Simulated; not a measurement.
{"formula": "HoTaO4", "space_group": "P2/c", "property": "lattice thermal conductivity", "of": {"temperature_K": 300}, "method": {"name": "the phonons' Boltzmann equation with three-phonon, four-phonon and isotope scattering, and wave-like tunnelling between branches, on forces from r²SCAN", "program": "Our DFT code, phono3py 4.13 and FourPhonon 1.3, with our own scripts for the force constants", "known_error": "In our test of r²SCAN near 300 K on 44 crystals that are bonded in three dimensions, it lay typically 13% above single crystals' measured values and 50% above polycrystals', and one in ten was off by a factor of 2."}, "notes": ["The crystal is taken as perfectly ordered, and any mixing of its elements on one kind of site, as in a solid solution, would usually lower the conductivity, and greatly if their masses differ widely.", "The conductivity is a mean over directions, for the perfect lattice as it is at 0 K, whether or not that survives to this temperature.", "The force constants were fitted to the forces in 118 randomly displaced supercells, with Born charges found by perturbation theory in our DFT code with r²SCAN.", "The strongest bonds set the cubic forces' share, which says little of a loosely held atom.", "The carriers' medians are weighted by the heat that each mode carries, and that of the free path needn't be the product of the other two. These medians follow whichever modes still carry the heat, so more scattering can raise them.", "Branches are counted from the lowest at each wavevector.", "The phonons' mesh has 729 wavevectors, and a listed mode's share of the heat is that of all its equivalent wavevectors together. The modes nearest Γ also stand for the longer waves that the mesh misses, so their shares, and those of the lowest frequencies, depend on the mesh.", "Tunnelling between branches is in the conductivity, and is left out of the shares of the heat and of the medians.", "The 4f levels of Ho, which scatter phonons and hold heat in a real crystal, are left out.", "Wavevectors q are in the reciprocal axes of the conventional cell.", "Our tests of these vibrations against measurement had no crystal with a partly filled 4f shell in the core.", "The values leave out spin–orbit coupling.", "The remaining notes are on the crystal's structure and ground state.", "Ho is calculated as trivalent, with its 4f electrons held in the core, so their moment and levels are left out. Its PAW file is pslibrary's, regenerated with an added f projector that was set by agreement with VASP.", "The gap in r²SCAN is usually too narrow, but the 4f levels that are left out, above all Pr's and Tb's, can really lie inside a wide gap, and make the real one narrower still.", "The ground state's values with spin–orbit coupling are our DFT code's without it, plus the changes that VASP finds in r²SCAN, since our DFT code can't add it with our PAW files that hold 4f electrons in the core."], "structure": {"cell": {"a": 5.092, "b": 5.421, "c": 5.284, "beta": 96.42}, "sites": [["Ho", "2e", 0, 0.2347, 0.25], ["Ta", "2f", 0.5, 0.6968, 0.25], ["O", "4g", 0.2502, 0.0811, 0.5975], ["O", "4g", 0.2663, 0.4378, 0.9907]], "relaxed_in": "r²SCAN", "starting_structure": "a calculated one from the Materials Project"}, "values": {"conductivity_W_per_m_K": 6.8, "conductivity_by_axis_W_per_m_K": {"a": 7.7, "b": 4.8, "c": 7.7}, "principal_conductivities_W_per_m_K": [4.8, 7.0, 8.6], "isotopically_pure_conductivity_W_per_m_K": 6.8, "conductivity_in_100_nm_grains_W_per_m_K": 4.7, "conductivity_by_axis_within_one_100_nm_grain_W_per_m_K": {"a": 5.1, "b": 3.6, "c": 5.3}, "frequency_below_which_heat_is_carried_in_100_nm_grains_cm-1": {"50%": 85, "90%": 365}, "percent_of_heat_by_the_lowest_three_branches_in_100_nm_grains": 59, "lattice_thermal_diffusivity_mm2_per_s": 2.6, "isochoric_heat_capacity_MJ_per_m3_K": 2.6, "heat_carriers": {"median_free_path_nm": 27, "median_speed_km_per_s": 2.7, "median_lifetime_ps": 9.0, "percent_of_heat_capacity_that_carries_half_the_heat": 1.3}, "frequency_below_which_heat_is_carried_cm-1": {"50%": 65, "90%": 288}, "percent_of_heat_by_frequency_cm-1": {"0 to 50": 35, "50 to 100": 36, "100 to 150": 12, "150 to 200": 4, "200 to 250": 2, "250 to 300": 2, "300 to 350": 2, "350 to 400": 2, "400 to 450": 1, "over 450": 4}, "percent_of_heat_by_branch": {"1": 18, "2": 29, "3": 25, "4": 2, "5": 2, "6": 3, "7 to 36": 21}, "modes_that_carry_the_most_heat": [{"branch": 3, "at": "q = (1/9, 0, 0)", "equivalent_wavevectors": 2, "frequency_cm-1": 44, "speed_km_per_s": 5.9, "lifetime_ps": 61, "percent_of_heat": 5.0}, {"branch": 3, "at": "q = (0, 0, 1/9)", "equivalent_wavevectors": 2, "frequency_cm-1": 42, "speed_km_per_s": 5.8, "lifetime_ps": 61, "percent_of_heat": 4.6}, {"branch": 2, "at": "q = (1/9, 0, 1/9)", "equivalent_wavevectors": 2, "frequency_cm-1": 34, "speed_km_per_s": 3.1, "lifetime_ps": 100, "percent_of_heat": 1.8}, {"branch": 2, "at": "q = (1/9, 0, −1/9)", "equivalent_wavevectors": 2, "frequency_cm-1": 31, "speed_km_per_s": 3.0, "lifetime_ps": 86, "percent_of_heat": 1.6}, {"branch": 3, "at": "q = (0, 1/9, 1/9)", "equivalent_wavevectors": 4, "frequency_cm-1": 50, "speed_km_per_s": 5.1, "lifetime_ps": 15, "percent_of_heat": 1.5}, {"branch": 2, "at": "q = (0, 1/9, 0)", "equivalent_wavevectors": 2, "frequency_cm-1": 21, "speed_km_per_s": 3.0, "lifetime_ps": 69, "percent_of_heat": 1.3}, {"branch": 2, "at": "q = (1/9, 1/9, 0)", "equivalent_wavevectors": 4, "frequency_cm-1": 30, "speed_km_per_s": 3.0, "lifetime_ps": 39, "percent_of_heat": 1.3}, {"branch": 2, "at": "q = (0, 0, 1/9)", "equivalent_wavevectors": 2, "frequency_cm-1": 19, "speed_km_per_s": 2.8, "lifetime_ps": 77, "percent_of_heat": 1.3}], "heat_capacity_weighted_anharmonic_linewidth_percent_of_frequency": 1.9, "cubic_forces_at_classical_thermal_displacements_percent_of_harmonic": 14, "four_phonon_percent_of_heat_carrying_phonons_scattering": 5, "tunnelling_percent_of_conductivity": 5}, "measured": ["Measured on HoTaO4 (C2/c): thermal conductivity 3.7 W/(m K) (corrected for a porosity of 5.5%, at 25 °C, by laser flash, on a polycrystal)."], "ground_state": {"method": "r²SCAN", "program": "our DFT code", "energy_above_hull_meV_per_atom": 0, "magnetic_order_without_4f_moments": "none"}, "notes_on_the_results": {"notes": ["The direction of the lowest principal value lies along b.", "The conductivity would be 5% higher without four-phonon scattering, and unchanged in the relaxation-time approximation.", "Our own correction for the longest sound waves, which phono3py's mesh samples poorly, gives 13% of the conductivity.", "The grains' walls are taken to scatter every phonon. The conductivity in grains includes 0.32 W/(m K) of tunnelling, which was calculated again with the walls' scattering added to the modes' widths. The values by axis within one grain include tunnelling.", "Tunnelling isn't calculated again for the mean values without four-phonon scattering and with one isotope of each element, but is held at 0.31 W/(m K).", "By the fitted force constants, the lowest optical mode at Γ is 109 cm⁻¹, moving the atoms mostly along b, with 49% of its kinetic energy on Ho, 40% on Ta and 11% on O; and the lowest mode of the waves that double the cell, at q = (0, 1/2, 0), is 66 cm⁻¹, with 50% of its kinetic energy on Ho and 43% on Ta. A mode can be low because its atoms are heavy, so these shares needn't show which atom is held most loosely.", "A separate calculation of its harmonic spectrum, by frozen waves, found no imaginary mode at its own wavevectors."]}, "run_times": {"this_property": ["Drawing of randomly displaced supercells: 2 s on 4 vCPUs (Intel Xeon).", "Our DFT code, r²SCAN single point, 32 runs: from 10 s (60 atoms, 2×2×2 k-mesh) to 18 s (60 atoms, 12 k-points) on 16 vCPUs (AMD EPYC), summing to 7.0 min.", "Our DFT code, r²SCAN single point, 90 runs: from 10 s (48 atoms, 4 k-points) to 34 s (36 atoms, 18 k-points) on 4 vCPUs (AMD EPYC), summing to 30 min.", "Our DFT code, r²SCAN DFPT permittivity and Born charges with their ground state (12 atoms, 72 k-points, 288-point k-mesh for the field's response in a reduced basis, 8×8×8 k-mesh for the sum of the electric susceptibility): 80 s on 16 vCPUs (AMD EPYC).", "phono3py and FourPhonon, phonon Boltzmann transport with three-phonon scattering and randomly sampled four-phonon processes, after a fit of force constants to given forces (12 atoms, 729 three-phonon q-points): 6.0 min on 16 vCPUs (Intel Xeon).", "Together these used 5.8 vCPU-hours."]}}